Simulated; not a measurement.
{"material": "amorphous SiO₂/largely crystalline HfO₂ with an oxide layer of 50% Ba and 50% Sc", "family": "dipole layers between amorphous silica and largely crystalline hafnia", "design": {"dopant": "Sc", "codopant": "Ba", "share": 50}, "added_cations_1e14_per_cm2": {"Ba": 3.63, "Sc": 3.63}, "method": "Learned potentials made this structure. NEP89 quenched the two films, and PET-MAD relaxed them, and then, with every mass set to 25 u, melted the middle of the stack at 5000 K, held it at 3200 K for 4.5 ps, cooled it to 1400 K in 9 ps and then to 100 K, and relaxed it. r²SCAN at 500 eV (PAW, Γ point, dipole correction) then relaxed it for up to 12 steps, towards 0.12 eV/Å. Atoms tagged 0 stayed where the potentials put them, and those tagged 2 moved as one body. The undoped stacks' and crystalline oxides' values were calculated beforehand in the DFT code, with the same PAW files. A threshold shift is the vacuum step of a blank, which is the same stack with a layer of HfO₂, less this stack's.", "check_against_measurements": "This method missed its check: for six elements, differences between mean shifts were 0.32 V off, where 0.25 was allowed and predicting no change gives 0.44. That supports a large change's direction, and not its size. The other quantities are unchecked. No measured shift was compared for Ba. Measured with Sc alone, in other stacks: −0.05 V for a whole film of its oxide, with fixed charge taken out (Adachi et al., ECS Transactions 11(4), 157, 2007).", "limits": "There is no silicon channel, gate metal or fixed charge, and the layer was put at the interface by hand. The potentials have no explicit long-range electrostatics. PET-MAD's energies favour large dipoles more than r²SCAN's do, so it probably exaggerates differences between layers. The slab's free faces can set its gap. The melt's height is fixed by an assumed volume for each oxide, which the added thickness mostly repeats.", "note": "This is one small glass. Its step scatters from glass to glass by 0.6 to 1.2 V, depending on the layer, so only the mean of many is a prediction. A state's shares are as the DFT code divides it among the atoms, and another division would give other shares.", "zero_of_the_shifts": "The blank only adds HfO₂ to HfO₂, which should shift nothing, yet its vacuum step lies 0.26 ± 0.05 V from that of the stack with no layer, for an unknown cause. So the zero of these shifts is unsure by about that much, and those from the blank were mostly more negative than the measured ones.", "threshold_shift_of_all_cells_V": {"mean": -0.88, "standard_error": 0.081, "cells": 128, "mean_from_the_stack_with_no_layer": -0.615}, "r2SCAN": {"vacuum_step_hafnia_less_silica_eV": -1.84, "slab_gap_eV": 2.471, "highest_filled_state_shares": {"O": 0.95, "Si": 0.05, "Hf": 0.0, "Ba": 0.0, "Sc": 0.0}, "lowest_empty_state_shares": {"O": 0.39, "Si": 0.0, "Hf": 0.54, "Ba": 0.0, "Sc": 0.07}, "threshold_shift_V": 0.445, "largest_force_left_eV_per_angstrom": 0.32, "dopants": {"Ba": {"effective_coordination_number": 6.25, "oxygen_bond_angstrom": 2.735, "share_of_its_oxygens_on_Si": 0.72, "share_of_its_oxygens_on_Hf": 0.36}, "Sc": {"effective_coordination_number": 5.19, "oxygen_bond_angstrom": 2.089, "share_of_its_oxygens_on_Si": 0.42, "share_of_its_oxygens_on_Hf": 0.68}}, "Si_O_Si_bridges": 40, "oxygens_on_one_Si": 16, "O_O_bonds": 0}, "structure_from_the_learned_potentials": {"cell_angstrom": [10.5, 10.5, 29.0], "elements": "O O Si O Si O O O O O Si Si O O O O O O O Si O O Si O O O O O Si O O O O Si O Si O Si O O Si O O O Si O O O Si O Si Si Si Si Si O O O O O O O O O Si Si Si Si O Si O Si O O O Hf O O O O O O O Hf Hf O O O O O Hf Hf O O O O O O Hf Hf O O Hf O Hf O O Hf Hf O Hf Hf O O Hf O Hf O O Hf O O O O O O Hf O Hf O O Hf O O O Hf O Hf Hf O O Hf Hf O O Ba O O Sc O Sc O O O Sc Ba O Ba Sc O Ba O", "tags": "111011001000011111000100110010101011101010011011010000000011000001111111212212121112222111212211112111111221122112221222212122221122111211222112111111111111111111", "positions_angstrom": [[10.176, 7.726, 12.718], [10.35, 4.274, 9.524], [1.355, 0.725, 9.352], [2.556, 7.418, 8.722], [10.042, 9.122, 16.808], [3.511, 2.236, 15.95], [2.048, 0.667, 7.895], [3.734, 3.728, 5.961], [1.33, 9.651, 9.829], [0.396, 8.59, 7.677], [4.088, 7.032, 8.371], [5.14, 9.681, 6.842], [4.251, 5.845, 7.284], [0.939, 1.461, 13.058], [4.937, 10.363, 11.92], [8.172, 3.915, 12.44], [0.212, 7.436, 10.054], [2.221, 3.551, 11.903], [7.866, 5.01, 7.572], [4.957, 4.532, 6.646], [5.914, 10.472, 8.044], [8.26, 10.458, 9.304], [1.022, 4.642, 8.535], [4.654, 8.32, 7.581], [8.262, 1.8, 11.007], [6.31, 8.878, 10.126], [7.579, 8.41, 7.873], [7.849, 2.363, 8.311], [7.808, 2.329, 12.518], [9.134, 9.117, 5.8], [8.672, 1.404, 13.553], [1.551, 3.405, 7.623], [7.204, 4.256, 9.944], [1.189, 8.236, 9.025], [7.328, 9.349, 12.489], [10.26, 6.724, 11.451], [5.109, 7.81, 12.137], [7.139, 3.821, 8.392], [3.552, 5.733, 11.799], [9.204, 5.132, 5.429], [2.226, 4.966, 11.167], [6.347, 9.361, 5.767], [3.873, 10.435, 6.169], [2.323, 5.007, 9.556], [5.96, 9.162, 11.688], [7.524, 7.031, 5.686], [6.231, 5.575, 11.865], [9.081, 8.015, 17.692], [2.306, 0.413, 6.311], [2.167, 1.363, 10.604], [7.704, 5.474, 6.024], [7.001, 9.549, 8.867], [0.225, 5.644, 5.817], [2.143, 3.384, 6.081], [7.676, 8.526, 6.247], [5.615, 3.677, 7.862], [6.231, 4.824, 5.617], [2.024, 1.841, 5.578], [4.89, 6.607, 9.715], [10.329, 1.331, 9.354], [0.423, 7.21, 5.361], [0.58, 5.734, 7.41], [1.295, 9.807, 5.645], [1.266, 4.502, 5.252], [0.193, 8.676, 6.085], [4.944, 6.421, 11.325], [7.652, 4.96, 11.309], [8.698, 1.524, 9.443], [8.744, 6.143, 11.265], [6.096, 9.963, 16.643], [3.334, 1.723, 13.261], [2.174, 1.956, 12.132], [9.178, 6.945, 21.913], [9.801, 10.326, 17.941], [7.429, 9.698, 23.687], [5.681, 8.409, 23.307], [4.025, 0.182, 20.165], [2.183, 4.426, 21.723], [3.857, 8.391, 19.038], [3.932, 2.015, 23.746], [5.604, 2.992, 17.833], [0.958, 8.356, 16.814], [3.858, 3.103, 19.61], [9.185, 3.167, 23.311], [0.43, 0.582, 22.213], [5.686, 4.417, 21.727], [0.434, 2.015, 23.74], [0.538, 8.282, 19.558], [8.989, 5.32, 18.075], [0.567, 1.092, 16.228], [9.179, 8.41, 23.306], [9.27, 9.289, 19.643], [3.926, 9.7, 23.681], [7.43, 7.258, 23.734], [3.972, 5.602, 20.041], [0.409, 0.302, 20.112], [2.196, 5.805, 18.174], [3.904, 6.488, 16.029], [7.43, 5.826, 22.207], [7.255, 1.864, 18.084], [7.349, 3.083, 19.736], [1.937, 3.004, 17.941], [2.241, 9.515, 19.646], [0.444, 3.007, 19.933], [9.127, 1.326, 15.477], [3.928, 7.26, 23.733], [3.93, 4.455, 23.679], [2.117, 4.307, 19.595], [0.538, 1.565, 18.42], [0.426, 9.701, 23.678], [3.929, 5.829, 22.207], [5.697, 9.565, 19.554], [7.42, 5.582, 20.105], [7.434, 2.013, 23.748], [3.931, 0.582, 22.219], [0.432, 4.456, 23.675], [3.985, 6.671, 17.933], [5.684, 9.668, 21.729], [2.181, 6.948, 21.909], [5.685, 3.164, 23.314], [2.183, 1.696, 21.925], [0.979, 5.733, 11.88], [5.68, 6.942, 21.917], [0.15, 5.807, 16.121], [2.178, 9.672, 21.723], [9.183, 4.421, 21.724], [2.183, 3.167, 23.309], [5.684, 1.692, 21.932], [3.726, 1.911, 17.89], [9.254, 2.56, 18.081], [9.181, 1.696, 21.927], [7.432, 0.579, 22.22], [0.333, 5.531, 20.005], [7.432, 8.304, 19.809], [5.339, 0.387, 17.848], [2.179, 8.412, 23.303], [7.527, 0.275, 16.667], [5.619, 4.28, 19.601], [0.43, 5.831, 22.201], [7.435, 4.454, 23.682], [9.174, 9.671, 21.727], [9.194, 4.087, 19.692], [9.17, 4.476, 16.159], [0.431, 7.26, 23.729], [10.246, 3.115, 15.114], [1.781, 6.935, 14.596], [7.733, 5.467, 15.368], [2.3, 0.41, 18.233], [5.043, 0.792, 13.583], [7.373, 0.353, 19.717], [0.33, 6.64, 18.019], [6.145, 8.553, 17.503], [5.472, 10.009, 15.187], [7.763, 2.733, 16.139], [1.648, 2.135, 14.974], [5.539, 4.207, 15.332], [5.757, 5.691, 18.077], [7.906, 7.698, 14.239], [7.457, 6.815, 18.447], [6.298, 2.239, 13.072], [9.845, 10.119, 11.952], [9.479, 9.598, 15.366]]}, "structure_after_r2SCAN": {"cell_angstrom": [10.5, 10.5, 29.0], "elements": "O O Si O Si O O O O O Si Si O O O O O O O Si O O Si O O O O O Si O O O O Si O Si O Si O O Si O O O Si O O O Si O Si Si Si Si Si O O O O O O O O O Si Si Si Si O Si O Si O O O Hf O O O O O O O Hf Hf O O O O O Hf Hf O O O O O O Hf Hf O O Hf O Hf O O Hf Hf O Hf Hf O O Hf O Hf O O Hf O O O O O O Hf O Hf O O Hf O O O Hf O Hf Hf O O Hf Hf O O Ba O O Sc O Sc O O O Sc Ba O Ba Sc O Ba O", "tags": "111011001000011111000100110010101011101010011011010000000011000001111111212212121112222111212211112111111221122112221222212122221122111211222112111111111111111111", "positions_angstrom": [[10.256, 7.784, 12.647], [10.385, 4.298, 9.559], [1.374, 0.716, 9.331], [2.556, 7.418, 8.722], [10.779, 9.243, 16.316], [4.388, 2.084, 15.471], [2.048, 0.667, 7.895], [3.734, 3.728, 5.961], [1.36, 9.649, 9.828], [0.396, 8.59, 7.677], [4.088, 7.032, 8.371], [5.14, 9.681, 6.842], [4.251, 5.845, 7.284], [1.133, 1.256, 13.033], [4.908, 10.331, 12.069], [8.25, 3.968, 12.383], [0.183, 7.452, 10.005], [1.976, 3.528, 11.84], [7.866, 5.01, 7.572], [4.957, 4.532, 6.646], [5.914, 10.472, 8.044], [8.286, 10.438, 9.274], [1.022, 4.642, 8.535], [4.654, 8.32, 7.581], [8.243, 1.843, 10.882], [6.212, 8.934, 10.1], [7.579, 8.41, 7.873], [7.849, 2.363, 8.311], [7.926, 2.371, 12.382], [9.134, 9.117, 5.8], [8.933, 1.502, 13.285], [1.551, 3.405, 7.623], [7.21, 4.295, 9.93], [1.189, 8.236, 9.025], [7.364, 9.278, 12.345], [10.297, 6.752, 11.419], [5.008, 7.789, 12.085], [7.139, 3.821, 8.392], [3.61, 5.582, 11.769], [9.204, 5.132, 5.429], [2.206, 4.926, 11.117], [6.347, 9.361, 5.767], [3.873, 10.435, 6.169], [2.356, 4.994, 9.516], [5.914, 9.155, 11.69], [7.524, 7.031, 5.686], [6.278, 5.598, 11.866], [9.827, 8.09, 17.145], [2.306, 0.413, 6.311], [2.238, 1.382, 10.514], [7.704, 5.474, 6.024], [7.001, 9.549, 8.867], [0.225, 5.644, 5.817], [2.143, 3.384, 6.081], [7.676, 8.526, 6.247], [5.615, 3.677, 7.862], [6.231, 4.824, 5.617], [2.024, 1.841, 5.578], [4.909, 6.577, 9.694], [10.351, 1.317, 9.324], [0.423, 7.21, 5.361], [0.58, 5.734, 7.41], [1.295, 9.807, 5.645], [1.266, 4.502, 5.252], [0.193, 8.676, 6.085], [4.955, 6.377, 11.293], [7.699, 5.016, 11.266], [8.722, 1.504, 9.374], [8.782, 6.191, 11.225], [6.779, 10.082, 16.232], [3.474, 1.96, 13.033], [2.187, 1.946, 12.035], [9.948, 7.03, 21.39], [10.51, 10.411, 17.469], [8.198, 9.782, 23.164], [6.451, 8.494, 22.784], [4.783, 0.276, 19.654], [2.952, 4.51, 21.2], [4.619, 8.49, 18.518], [4.702, 2.1, 23.222], [6.337, 3.084, 17.347], [1.714, 8.513, 16.341], [4.597, 3.194, 19.132], [9.954, 3.251, 22.788], [1.2, 0.666, 21.689], [6.456, 4.502, 21.203], [1.204, 2.1, 23.217], [1.279, 8.362, 19.045], [9.781, 5.372, 17.552], [1.31, 1.204, 15.864], [9.949, 8.494, 22.782], [10.0, 9.362, 19.149], [4.695, 9.784, 23.158], [8.199, 7.342, 23.21], [4.733, 5.697, 19.526], [1.181, 0.373, 19.612], [2.97, 5.899, 17.642], [4.644, 6.643, 15.501], [8.2, 5.911, 21.684], [8.013, 1.966, 17.606], [8.076, 3.181, 19.251], [2.738, 3.083, 17.331], [2.985, 9.572, 19.139], [1.287, 3.116, 19.416], [9.913, 1.466, 14.988], [4.697, 7.344, 23.21], [4.7, 4.539, 23.156], [2.89, 4.41, 19.061], [1.308, 1.631, 17.946], [1.196, 9.785, 23.154], [4.698, 5.913, 21.684], [6.473, 9.625, 19.088], [8.192, 5.66, 19.574], [8.204, 2.098, 23.225], [4.7, 0.666, 21.696], [1.202, 4.541, 23.151], [4.742, 6.787, 17.398], [6.454, 9.752, 21.205], [2.951, 7.032, 21.386], [6.454, 3.248, 22.79], [2.953, 1.78, 21.402], [1.078, 5.846, 11.836], [6.45, 7.026, 21.394], [0.928, 5.968, 15.605], [2.947, 9.756, 21.2], [9.952, 4.505, 21.2], [2.953, 3.252, 22.786], [6.453, 1.777, 21.408], [4.507, 1.949, 17.478], [10.0, 2.542, 17.775], [9.951, 1.781, 21.404], [8.202, 0.663, 21.697], [1.099, 5.622, 19.478], [8.198, 8.348, 19.317], [6.119, 0.485, 17.469], [2.949, 8.496, 22.779], [8.186, 0.408, 16.104], [6.375, 4.377, 19.078], [1.199, 5.915, 21.678], [8.204, 4.538, 23.158], [9.944, 9.756, 21.203], [9.973, 4.143, 19.181], [9.905, 4.696, 15.601], [1.2, 7.345, 23.206], [10.983, 3.258, 14.683], [2.473, 7.336, 14.051], [8.386, 5.665, 14.966], [3.068, 0.475, 17.751], [5.136, 0.964, 13.635], [8.158, 0.408, 19.255], [1.099, 6.737, 17.491], [6.931, 8.652, 17.038], [5.943, 10.035, 14.903], [8.612, 2.906, 15.791], [2.366, 2.378, 14.775], [6.225, 4.382, 14.829], [6.5, 5.798, 17.553], [8.176, 8.02, 14.26], [8.227, 6.871, 17.924], [6.459, 2.275, 13.007], [9.859, 10.079, 11.771], [10.218, 9.761, 14.9]]}, "run_times": ["melt and quench of 2 cells with the learned potential PET-MAD, 64 runs (162 atoms): 1,989 to 7,762 s each on 4 vCPUs (AMD EPYC, Intel Xeon).", "r²SCAN relaxation, 128 runs (162 atoms): 109 to 644 s each on 16 vCPUs (AMD EPYC, Intel Xeon).", "HSE06 single point, 4 runs (162 atoms): 524 to 730 s each on 16 vCPUs (AMD EPYC)."]}